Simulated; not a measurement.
{"formula": "TaMoB3", "space_group": "Cmcm", "property": "plasma frequency and Fermi velocity", "method": {"name": "r²SCAN", "program": "The DFT code and BoltzTraP2 26.3.1", "known_error": "In our tests on 28 metals, its plasma frequencies missed the measured ones by 13% in the median and were mostly too high, most of all in the magnets Fe and FeSn, at 1.7 and 2.6 times the measured."}, "notes": ["BoltzTraP2 interpolated the bands from 927 irreducible k-points. The sums over the Fermi surface are at 300 K, without spin–orbit coupling. The plasma frequency is Drude's, unscreened. All electrons are taken to have one mean free path λ, which isn't calculated. Correlations that make electrons heavier are left out."], "structure": {"cell": {"a": 3.235, "b": 19.198, "c": 3.094}, "sites": [["Ta", "4c", 0, 0.0709, 0.25], ["Mo", "4c", 0, 0.7991, 0.25], ["B", "4c", 0, 0.3823, 0.25], ["B", "4c", 0, 0.4768, 0.25], ["B", "4c", 0, 0.6694, 0.25]], "relaxed_in": "r²SCAN", "starting_structure": "a calculated one, made by putting other elements into a structure from the Materials Project or the Crystallography Open Database and relaxing it with the learned potential PET-OMat"}, "values": {"plasma_frequency_eV": 5.3, "rms_fermi_velocity_1e5_m_per_s": 6.04, "resistivity_times_mean_free_path_1e-16_ohm_m2": 11.4, "lowest_plasma_frequency_eV": 3.4, "highest_plasma_frequency_eV": 6.13, "resistivity_times_mean_free_path_along_best_axis_1e-16_ohm_m2": 8.66, "resistivity_times_mean_free_path_along_worst_axis_1e-16_ohm_m2": 23.8}, "ground_state": {"method": "r²SCAN", "program": "dft", "energy_above_hull_meV_per_atom": 16, "magnetic_order": "none"}, "notes_on_the_results": {"notes": ["The plasma frequency is 6.13 eV along c, 5.91 along a and 3.40 along b, with a root mean square of 5.30. On their own k-mesh, these sums have 0.28 states per eV and atom at the Fermi level.", "The resistivity times λ is 8.66 × 10⁻¹⁶ Ω m² along c, 9.40 along a and 23.8 along b, with a harmonic mean of 11.4."]}, "run_times": {"this_property": ["r²SCAN single point with band energies, 5 runs (10 atoms, 528 k-points): from 8 s (bands at 144 k-points) to 14 s (bands at 927 k-points) on 16 vCPUs (AMD EPYC), summing to 48 s.", "BoltzTraP2, band interpolation and Boltzmann transport, 3 runs (10 atoms, 5 bands): from 7 s (371 irreducible k-points) to 10 s (927 irreducible k-points) on 4 vCPUs (AMD EPYC), summing to 25 s.", "Together these used 14 vCPU-minutes."]}}